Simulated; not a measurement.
{"formula": "CdZn4Te4Se", "space_group": "Imm2", "property": "Seebeck coefficient against doping and temperature", "of": {"carriers": "holes"}, "method": {"name": "Boltzmann equation at a constant relaxation time, on r²SCAN's bands with spin–orbit coupling and without rVV10", "program": "The DFT code and BoltzTraP2 26.3.1", "known_error": "In our only tests with gaps over 1 eV in r²SCAN, on three oxides and TiCoSb, whose gaps reach 2.2 eV, it fell short of all 14 measured coefficients, typically by a third. Our checks add no k-points between the lines that a note describes, so a value can occasionally be off by several times what they show, above all where many bands cross near an edge, as in a supercell."}, "notes": ["Each mass is that of one parabolic band with as many holes and the same conductivity or Seebeck coefficient.", "The values without an axis are for grains of all orientations side by side.", "While one sign of carrier conducts, the coefficient depends on how the relaxation time changes with energy, and not on its length. The second set of values has scattering in proportion to the density of states, which in doped crystals missed measurements by more, nearly always falling short, and sometimes had the wrong sign.", "The highest power factor is sought among the dopings of 10¹⁷ to 10²¹ per cm³ that give the coefficient the carriers' own sign, and leave the Fermi level within 0.5 eV of the gap.", "Doping only moves the Fermi level in the static crystal's bands, which is crude at 10²¹ per cm³. Phonon drag and polarons are left out, and whether the crystal can be so doped or so heated isn't calculated.", "The remaining notes are on the crystal's structure and ground state.", "The gap in r²SCAN+rVV10 is typically 20 to 30% too narrow, by our tests.", "With spin–orbit coupling a gap in r²SCAN+rVV10 is usually too narrow, so it needn't be nearer the real one than the gap without."], "structure": {"cell": {"a": 4.304, "b": 21.417, "c": 6.097}, "sites": [["Cd", "2a", 0, 0, 0], ["Zn", "4d", 0, 0.2029, 0.0334], ["Zn", "4d", 0, 0.4032, 0.0313], ["Te", "4d", 0, 0.1029, 0.2845], ["Te", "4d", 0, 0.3027, 0.2844], ["Se", "2b", 0, 0.5, 0.2459]], "relaxed_in": "r²SCAN+rVV10", "starting_structure": "a calculated one, made by putting other elements into a structure from the Materials Project or the Crystallography Open Database and relaxing it with the learned potential PET-OMat"}, "values": {"net_doping_per_cm3": [1e+18, 1e+19, 1e+20, 1e+21], "seebeck_coefficient_microvolt_per_K": {"300 K": [430, 248, 109, 27], "600 K": [554, 358, 180, 57], "900 K": [616, 419, 230, 87]}, "seebeck_coefficient_with_scattering_by_density_of_states_microvolt_per_K": {"300 K": [326, 152, 59, 3], "600 K": [460, 269, 115, 15], "900 K": [532, 337, 160, 31]}, "seebeck_coefficient_by_axis_microvolt_per_K": {"a": {"300 K": [411, 229, 104, 22], "600 K": [540, 346, 172, 52], "900 K": [605, 408, 222, 84]}, "b": {"300 K": [474, 284, 115, 29], "600 K": [571, 374, 185, 58], "900 K": [624, 427, 235, 88]}, "c": {"300 K": [441, 258, 113, 31], "600 K": [562, 366, 186, 62], "900 K": [624, 426, 236, 89]}}, "conductivity_over_relaxation_time_1e18_per_ohm_m_s": {"300 K": [0.056, 0.54, 4.8, 34], "600 K": [0.048, 0.48, 4.5, 33], "900 K": [0.043, 0.43, 4.2, 32]}, "conductivity_over_relaxation_time_by_axis_1e18_per_ohm_m_s": {"a": {"300 K": [0.09, 0.82, 6.3, 39], "600 K": [0.067, 0.66, 5.9, 39], "900 K": [0.057, 0.57, 5.3, 38]}, "b": {"300 K": [0.029, 0.3, 3.4, 26], "600 K": [0.032, 0.32, 3.2, 25], "900 K": [0.03, 0.3, 3.0, 24]}, "c": {"300 K": [0.05, 0.48, 4.6, 37], "600 K": [0.046, 0.45, 4.4, 36], "900 K": [0.043, 0.43, 4.2, 35]}}, "undoped_seebeck_coefficient_microvolt_per_K": {"900 K": -497}, "undoped_seebeck_coefficient_with_scattering_by_density_of_states_microvolt_per_K": {"900 K": -766}, "undoped_seebeck_coefficient_by_axis_microvolt_per_K": {"a": {"900 K": -400}, "b": {"900 K": -596}, "c": {"900 K": -504}}, "undoped_conductivity_over_relaxation_time_1e18_per_ohm_m_s": {"900 K": 0.00078}, "undoped_conductivity_over_relaxation_time_by_axis_1e18_per_ohm_m_s": {"a": {"900 K": 0.00081}, "b": {"900 K": 0.00075}, "c": {"900 K": 0.00079}}, "undoped_carriers_of_each_sign_per_cm3": {"900 K": 3300000000000000.0}, "fermi_level_below_the_valence_band_top_eV": {"300 K": [-0.06, 0.01, 0.11, 0.38], "600 K": [-0.19, -0.06, 0.08, 0.37], "900 K": [-0.34, -0.16, 0.03, 0.36]}, "conductivity_mass_in_electron_masses": {"300 K": [0.5, 0.53, 0.59, 0.83], "600 K": [0.59, 0.59, 0.63, 0.84], "900 K": [0.65, 0.65, 0.68, 0.87]}, "seebeck_mass_in_electron_masses": {"300 K": [0.61, 0.67, 0.86, 0.91], "600 K": [0.8, 0.81, 0.87, 0.97], "900 K": [0.86, 0.86, 0.89, 1.0]}, "highest_power_factor_over_relaxation_time_1e10_W_per_m_K2_s": {"300 K": 5.7, "600 K": 15, "900 K": 26}, "doping_at_that_power_factor_per_cm3": {"300 K": 1e+20, "600 K": 2e+20, "900 K": 3e+20}, "seebeck_coefficient_at_that_power_factor_microvolt_per_K": {"300 K": 107, "600 K": 141, "900 K": 142}, "gap_of_these_bands_eV": 1.37}, "ground_state": {"method": "r²SCAN+rVV10", "program": "dft", "energy_above_hull_meV_per_atom": 13, "magnetic_order": "none"}, "notes_on_the_results": {"notes": ["The bands have a gap of 1.37 eV, against a gap of 1.59 eV without spin–orbit coupling.", "Within 0.3 eV of their top, the valence bands have maxima at Γ (one valley) and at Γ (one valley, 0.06 eV lower).", "The sums count the calculated bands' states within 1.2 eV of the band edges, with BoltzTraP2's limit on the Fermi function's argument (fd._FD_XMAX) set to 60. For the second set, our script finds the mean squared velocity at each energy in bins of 0.005 meV, on up to eight randomly shifted k-meshes.", "BoltzTraP2 interpolated the bands from 208 k-points that symmetry leaves distinct, and misses further points near the edges by about 2 meV. The crystal's lattice planes lie up to 10.7 Å apart, so each k-point near a band edge was put on a line of 16 across the zone, at right angles to those planes. As a check, the sums were repeated with lines of half as many, and with a Fourier series that is smoother from one line to the next, each time with other random shifts. That changes the given tables of Seebeck coefficients and conductivities by 1% or less, with a coefficient's size taken as at least 86 μV/K and at most 500.", "The undoped values hang on the gap, and the coefficient above all on the assumption that electrons and holes have the same relaxation time. At 900 K they hold only for a perfect crystal, since a real one's defects can outnumber so few carriers. At 300 and 600 K so few carriers cross the gap that they aren't given."]}, "run_times": {"this_property": ["r²SCAN single point, 2 runs (10 atoms): 8 s (36 k-points) and 19 s (200 k-points) on 4 vCPUs (AMD EPYC 9R45).", "r²SCAN single point with band energies, 2 runs (10 atoms, 36 k-points): 14 s (bands at 4 k-points) and 42 s (bands at 60 k-points) on 4 vCPUs (Intel Xeon).", "r²SCAN+SOC single point with band energies, 3 runs (10 atoms, 36 k-points): from 19 s (bands at 9 k-points) to 45 s (bands at 57 k-points) on 16 vCPUs (AMD EPYC), summing to 1.7 min.", "r²SCAN+SOC single point with band energies (10 atoms, 36 k-points, bands at 136 k-points): 6.0 min on 4 vCPUs (Intel Xeon).", "BoltzTraP2, band interpolation and Boltzmann transport, 3 runs (10 atoms, 14 bands): from 14 s (127 irreducible k-points) to 28 s (208 irreducible k-points) on 4 vCPUs (AMD EPYC), summing to 58 s.", "BoltzTraP2, band interpolation and search for valleys (10 atoms, 14 bands, 78 irreducible k-points): 3 s on 4 vCPUs (AMD EPYC).", "Together these used 61 vCPU-minutes."]}}